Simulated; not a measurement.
{"formula": "Ba4MnTaO8", "space_group": "Cmmm", "property": "electronic permittivity and Born charges", "method": {"name": "HSE06 perturbation theory, with the ions held, on the structure from r²SCAN+U (U = 1.7 eV on Mn), in its magnetic order and averaged over that order's domains", "program": "dft", "known_error": "In our tests of HSE06 on 15 magnetic insulators, beside four in which it gave no value or didn't finish, the electronic permittivity was typically 6% from the measured one, and no crystal's mean error was much over 10%, except in two compounds of Eu, whose values were 20 and 51% too high."}, "notes": ["The indices and the reflectance, at normal incidence, hold well below the gap and above the vibrations, and the polarisability is by Clausius and Mossotti's relation. A single permittivity is a mean over directions, and the single index and the reflectance follow from the mean electronic permittivity. The principal indices are listed lowest first, and the birefringence is their spread.", "Tensors have x along a and y in the plane of a and b, and a Born tensor is that of the atom at its site's listed position, with a row for each direction of the field. An element's sites are numbered in the structure's order.", "The structure's stability wasn't tested in HSE06.", "The values leave out spin–orbit coupling.", "The remaining notes are on the crystal's structure and ground state.", "In our tests on oxides, the gap in r²SCAN with a U missed measured ones by 0.5 eV on average, and was about as often too wide as too narrow.", "r²SCAN+U can choose the wrong magnetic order, or give one to a crystal that really has none."], "caution": "Some of these results are doubtful; see the notes after them.", "structure": {"cell": {"a": 5.821, "b": 13.144, "c": 5.808}, "sites": [["Ba", "4i", 0, 0.3541, 0], ["Ba", "4j", 0, 0.1431, 0.5], ["Mn", "2a", 0, 0, 0], ["Ta", "2c", 0.5, 0, 0.5], ["O", "4i", 0, 0.1477, 0], ["O", "4j", 0, 0.3464, 0.5], ["O", "8o", 0.2592, 0, 0.2582]], "relaxed_in": "r²SCAN+U (U = 1.7 eV on Mn)", "starting_structure": "a calculated one, made by putting other elements into a structure from the Materials Project or the Crystallography Open Database and relaxing it with the learned potential PET-OMat"}, "values": {"electronic_permittivity": 4.14, "refractive_index": 2.04, "principal_refractive_indices": [2.015, 2.017, 2.074], "birefringence": 0.06, "reflectance_below_the_gap": 0.116, "electronic_polarisability_Å3_per_formula_unit": 27.1, "electronic_permittivity_tensor": [[4.07, 0, 0], [0, 4.3, 0], [0, 0, 4.06]], "born_charges_e": [{"site": "Ba1", "mean": 2.74, "tensor": [[2.5, 0, 0], [0, 2.94, 0], [0, 0, 2.77]]}, {"site": "Ba2", "mean": 2.71, "tensor": [[2.76, 0, 0], [0, 2.89, 0], [0, 0, 2.5]]}, {"site": "Mn", "mean": 3.55, "tensor": [[3.51, 0, 0], [0, 3.61, 0], [0, 0, 3.52]]}, {"site": "Ta", "mean": 6.36, "tensor": [[6.7, 0, 0], [0, 5.72, 0], [0, 0, 6.66]]}, {"site": "O1", "mean": -2.53, "tensor": [[-2.04, 0, 0], [0, -3.5, 0], [0, 0, -2.03]]}, {"site": "O2", "mean": -2.61, "tensor": [[-1.98, 0, 0], [0, -3.86, 0], [0, 0, -2.01]]}, {"site": "O3", "mean": -2.63, "tensor": [[-3.17, 0, -1.05], [0, -1.57, 0], [-1.05, 0, -3.16]]}]}, "ground_state": {"method": "r²SCAN+U", "program": "dft", "energy_above_hull_meV_per_atom": 0, "magnetic_order": "antiferromagnetic"}, "notes_on_the_results": {"notes": ["Where the gap without exact exchange is narrow or closed, as it is here, HSE06's electronic permittivity can be far off."]}, "run_times": {"this_property": ["HSE06 single point (28 atoms, 12 k-points, spin-polarised): 4.3 min on 16 vCPUs (AMD EPYC).", "HSE06 DFPT permittivity and Born charges with their ground state (28 atoms, 12 k-points, further k-points of its own for the field's response, spin-polarised): 6.7 min on 32 vCPUs (AMD EPYC).", "Together these used 4.7 vCPU-hours."]}}